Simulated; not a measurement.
{"what": "Modifying a surface, as before an etch: added HCl, on bare 4H-SiC(11-20)", "coverage": "1 HCl molecule in the cell, which is 0.9 per nm², or 1/2 for each (1×1) cell of the unreconstructed face", "series": "The coverage changes, through 1, 4, 8, 12 and 16 in the cell.", "method": "Plane-wave PAW DFT in our DFT code, with a smooth cutoff centred on 570 eV, a Γ-centred 3×3 mesh, a dipole correction, and Gaussian smearing of 0.02 eV, extrapolated to zero. Slabs and gases were relaxed in r²SCAN+rVV10. RPBE, rev-vdW-DF2 and HSE06 are single points on the r²SCAN+rVV10 structures and lattice, and of those only rev-vdW-DF2 has dispersion. The cell keeps the untreated lattice, so a modified layer can be strained. Energies have no zero-point, thermal or spin–orbit terms, and none is a barrier. Each slab's energy had a search for lower electronic states, spin-polarised ones included (a lighter one in HSE06). Each gas is the lowest of a few shapes, in each functional's own lowest spin, which needn't be the measured ground state.", "starting_surface": "C₅₆Si₅₆, over 107.2 Å². The slab was cut from the bulk crystal, with 7 atomic layers and a bare, relaxed back. The lowest 3 are held. The best arrangements from annealing with the learned potential PET-MAD-S were at most 0.01 eV lower in DFT.", "search": "Basin hopping with short anneals, on the learned potentials PET-MAD-XS and PET-MAD-S (1.6), which have no spin, tried 4,941 structures, with the added atoms on the surface, in its bonds and beneath it. The lowest structures with other added elements were also tried here, first on a learned potential. The surface's own atoms could move, but none was added or lost. A structure didn't count if a molecule had come off (but for a hydride that hydrogen bonds hold), if two like added atoms had bonded, if one lay among the held atoms, or if it stood over 6 Å above the starting top. DFT calculated 16 of them and relaxed 6, with PET-MAD-S choosing the optimiser's steps. The lowest in this cell needn't be the real surface's form, nor one that it can reach.", "known_errors": "This kind's check against measurements passed for structures, and missed for energies and levels. In r²SCAN+rVV10, 25 bond lengths of adatoms on metals, Si and Ge were off by a mean 1.3% (0.03 Å), and the commonest site was right in all 30 layers, though for I on Ni(100) the lowest structure was a rebuilt one, and not the measured overlayer. It overbound H, O, Cl and I on metals by a mean 12% of the bond to the free atom (0.41 eV in 14 cases, against a mark of 8%), and by 28% in the four with a halogen. On those 14, rev-vdW-DF2 erred by 12% and RPBE by 5%. They take the lowest calculated coverage, which can be below the measured one. In r²SCAN+rVV10, eight changes of a work function, ionisation energy or electron affinity were off by a mean 38% (0.51 eV, against a mark of 25%), and 11 of 12 measured signs were right. The largest error was 87% (2.6 eV), for O on diamond, where the search found a rebuilt layer that the real surface needn't have. No binding energy was checked on a semiconductor. Against nine measured enthalpies of reactions among main-group gases, the bare electronic energies were off by a mean 2% (0.16 eV) in r²SCAN+rVV10, 8% in RPBE, 5% in rev-vdW-DF2 and 2% in HSE06. Against four of tungsten's fluorides, which also lack spin–orbit coupling, r²SCAN+rVV10 overbound by a mean 7% (0.9 eV). Removal energies haven't been checked against measurements, and aren't etch rates. They can jump by several eV between coverages, with how well the hole heals. Of about 1,600 whose remaining atoms another calculation also reached, a fifth were over 10% lower with the rest in its lowest known form. RPBE's removal energies can be far below the others'. In one test each on Si, TiN and HfO₂, relaxing the slabs in RPBE at its own volume raised them by 1, 5 and 19% (up to 0.65 eV), which closed under a fifth of that difference. A second search, twice as hard and from another seed, ended over 0.05 eV a cell above or below the first in 3 of 78 plain overlayers, and in 33 of 76 rebuilt layers. Those 33 differed by a median 3% of the mean reaction energy (0.04 eV), and four by over 10%. On the same structures and one k-point, VASP differed from our DFT code by a mean 0.7% in both 173 reaction energies (0.01 eV) and 100 removal energies (0.03 eV).", "lowest_structure_in_r²SCAN+rVV10": "The added atoms lie on the surface, and break none of its back bonds. Still whole: 0 of the 1 HCl.", "reaction_energies_eV (negative is downhill)": [{"reaction": "HCl(g) → HCl(surface, split or whole)", "mean_from_the_starting_surface": {"r²SCAN+rVV10": -3.45, "RPBE": -2.76, "rev-vdW-DF2": -3.26, "HSE06": -3.21}, "methods_on_its_sign": "they agree"}], "taking_off_an_atom": {"about": "The energy to take one atom of the surface into the gas, alone or with ligands from within 5 Å. PET-MAD-S ranked up to 12 unlike atoms that have enough within that reach, mostly with only their own and the nearest others, and DFT relaxed what the easiest of those left behind. That had no further search, so each value is an upper bound on its reaction's energy in this cell. A lone atom was taken from a modified site. Bonds and moves are net changes, since a like atom can drop into the hole. Only these products were tried.", "from_this_surface": [{"leaves_as": "SiCl(g)", "its_unpaired_electrons_in_r²SCAN+rVV10": 1, "energy_eV": {"r²SCAN+rVV10": 6.92, "RPBE": 5.2, "rev-vdW-DF2": 6.06, "HSE06": 6.59}, "methods_on_the_sign": "they agree", "bonds_cut": {"C–Si": 3, "Si–Cl": 1}, "net_bonds_gained_by_the_rest": {"C–C": 2, "C–Si": -2}, "its_ligands": "It had none of its 1 ligand, and took 1 from other atoms.", "atoms_tried": 8, "largest_move_of_the_rest_Å": 2.29}], "from_the_starting_surface": [{"leaves_as": "Si(g)", "its_unpaired_electrons_in_r²SCAN+rVV10": 2, "energy_eV": {"r²SCAN+rVV10": 7.31, "RPBE": 6.17, "rev-vdW-DF2": 6.78, "HSE06": 7.17}, "methods_on_the_sign": "they agree", "bonds_cut": {"C–Si": 3}, "net_bonds_gained_by_the_rest": {"C–C": 2, "C–Si": -2}, "atoms_tried": 3, "largest_move_of_the_rest_Å": 2.42, "with_the_rest_in_its_lowest_known_form": {"about": "Another calculation reached a lower structure of the remaining atoms, by taking SiS off the surface with added S (1 in the cell). Getting there from this one may take several hops, which weren't calculated.", "energy_eV": {"r²SCAN+rVV10": 7.08, "RPBE": 5.91, "rev-vdW-DF2": 6.54, "HSE06": 6.98}}}]}, "the_modified_layer": {"about": "All in r²SCAN+rVV10, as means over each group. For the surface's own atoms, two numbers are the values before and after the modification. Bonds are judged by distance. A back bond joins two of the starting surface's atoms, other than H and terminal groups, and counts as broken once it's 25% longer or another atom has gone into it. ICOHP (more negative for a stronger covalent bond, and not a bond energy) and the bond order ICOBI come from our DFT code's own, still provisional projection, and compare only between bonds of the same elements. Bader's charges are left out where their basins are in doubt. Löwdin's depend on the projection, and show only trends.", "added_atoms": [{"atoms": "1 Cl, bonded to 1 Si", "height_over_those_Å": 1.81, "Bader_charge_e": -0.8, "Löwdin_charge_e": -0.24, "Cl–Si": {"length_Å": 2.065, "ICOHP_eV": -7.46, "ICOBI": 0.87}}, {"atoms": "1 H, bonded to 1 C", "height_over_those_Å": 0.88, "Bader_charge_e": 0.05, "Löwdin_charge_e": 0.23, "H–C": {"length_Å": 1.098, "ICOHP_eV": -7.93, "ICOBI": 0.89}}], "lowest_and_highest_added_atom_over_the_starting_top_Å": [0.86, 1.84], "mean_distance_to_the_nearest_like_added_atom_Å": {"Cl": 10.07, "H": 10.07}, "the_surface's_atoms": [{"atoms": "1 C, bonded to 1 H of the added atoms", "rise_Å": -0.03, "Bader_charge_e": [-2.78, -2.2], "change_of_Löwdin_charge_e": 0.11, "back_bonds_an_atom": {"before": 3.0, "kept": 3.0}, "kept_back_bonds": {"to": "Si", "length_Å": [1.799, 1.868], "ICOHP_eV": [-8.53, -7.25], "ICOBI": [1.011, 0.839]}}, {"atoms": "1 Si, bonded to 1 Cl of the added atoms", "rise_Å": 0.27, "Bader_charge_e": [2.76, 2.95], "change_of_Löwdin_charge_e": -0.04, "back_bonds_an_atom": {"before": 3.0, "kept": 3.0}, "kept_back_bonds": {"to": "C", "length_Å": [1.796, 1.864], "ICOHP_eV": [-8.46, -7.23], "ICOBI": [1.013, 0.826]}}], "broken_back_bonds_in_the_cell": 0}, "levels_eV": {"about": "The edges are the highest filled and lowest empty levels on the mesh, from the vacuum over the top face. The whole slab's are often states of its untreated back, so the upper half's take only levels with a third or more of their weight above about the starting slab's middle, and can jump by 1 eV or more as a level crosses that share. They are a thin slab's, which may be surface states, and aren't the bulk's ionisation energy or electron affinity.", "edges": {"r²SCAN+rVV10": {"before": {"whole_slab": [-5.64, -4.63], "upper_half": [-5.64, -4.63]}, "after": {"whole_slab": [-5.69, -4.67], "upper_half": [-5.69, -4.67]}}, "HSE06": {"before": {"whole_slab": [-5.95, -4.39], "upper_half": [-5.95, -4.39]}, "after": {"whole_slab": [-6.02, -4.45], "upper_half": [-6.02, -4.45]}}}, "rise_of_the_vacuum_level_over_the_held_atoms'_potential": {"r²SCAN+rVV10": 0.07, "RPBE": 0.08, "rev-vdW-DF2": 0.06, "HSE06": 0.09}}, "other_structures": {"others_that_r²SCAN+rVV10_relaxed_to_within_0.01_to_0.2_eV_a_cell": 1}, "structure": {"about": "Relaxed in r²SCAN+rVV10, in Cartesian Å, and without its 64 deepest atoms.", "cell": [[10.652, 0.0, 0.0], [0.0, 10.068, 0.0], [0.0, 0.0, 29.0]], "added": ["Cl 4.49 5.48 13.13", "H 5.83 2.77 12.15"], "others": ["Si 5.39 5.05 11.33", "C 0.00 8.22 11.29", "C 0.00 3.18 11.28", "C 5.33 3.18 11.26", "C 5.36 8.21 11.26", "C 7.07 5.71 11.20", "C 8.90 0.69 11.19", "C 3.59 0.68 11.19", "C 1.72 5.73 11.17", "Si 10.48 9.95 11.06", "Si 0.16 4.92 11.04", "Si 5.17 9.93 11.03", "Si 6.95 7.44 11.03", "Si 3.70 2.40 11.02", "Si 1.58 7.46 11.01", "Si 9.08 2.42 11.00", "Si 4.45 7.53 9.80", "Si 9.77 7.55 9.79", "Si 0.89 2.52 9.79", "C 4.45 5.65 9.78", "Si 7.98 5.06 9.76", "Si 2.68 5.06 9.76", "Si 2.65 10.07 9.75", "Si 7.99 0.00 9.75", "C 0.90 0.64 9.75", "C 6.23 0.64 9.74", "C 9.74 5.67 9.74", "C 2.69 8.19 9.73", "C 2.66 3.17 9.73", "C 7.97 3.17 9.73", "C 8.02 8.20 9.72", "Si 6.23 2.52 9.72", "Si 5.33 5.04 8.21", "C 5.32 8.16 8.19", "C 0.00 8.17 8.19", "C 0.02 3.13 8.19", "C 5.32 3.14 8.19", "C 3.54 0.61 8.18", "C 1.80 5.65 8.18", "C 7.11 5.65 8.18", "C 8.87 0.62 8.18", "Si 0.02 5.03 8.18", "Si 7.10 7.54 8.18", "Si 10.64 10.05 8.17", "Si 1.78 7.54 8.17", "Si 5.31 10.04 8.17", "Si 8.89 2.51 8.17", "Si 3.55 2.50 8.17"]}, "run_times": ["r²SCAN+rVV10 relaxation of the starting surface in our DFT code, with other functionals' single points (112 atoms): 855 s on 16 vCPUs (Intel Xeon).", "r²SCAN+rVV10 relaxations of a gas in our DFT code, with other functionals' single points, 3 runs (1 to 2 atoms): 291 to 470 s each on 8 vCPUs (AMD EPYC).", "relaxations with the treatment undone, on the learned potential PET-MAD-S (1.6): 21 s on 16 vCPUs (AMD EPYC 9755).", "r²SCAN+rVV10 relaxations of the surfaces that products leave behind, in our DFT code, with other functionals' single points, 3 runs (111 to 112 atoms): 1,909 to 4,092 s each on 16 vCPUs (AMD EPYC, AMD EPYC 9755, Intel Xeon).", "HSE06 single points in our DFT code, from r²SCAN+rVV10's states, 3 runs (112 to 114 atoms): 49 to 63 s each on one H100.", "basin hopping on the learned potentials PET-MAD-XS and PET-MAD-S (1.6), 2 runs (114 atoms): 1,067 to 1,238 s each on 16 vCPUs (AMD EPYC, Intel Xeon).", "r²SCAN+rVV10 relaxations of a coverage's candidates in our DFT code, with other functionals' single points (114 atoms): 4,812 s on 16 vCPUs (Intel Xeon).", "relaxations with a learned potential, and not DFT, 2 runs (114 atoms): 1 s each on one shared H100."]}